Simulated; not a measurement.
{"formula": "LaCrF6", "space_group": "R-3m", "property": "band gap", "method": {"name": "HSE06, without phonons or spin–orbit coupling", "program": "dft", "known_error": "In our tests on 44 magnetic insulators of 3d metals, HSE06 missed the measured gap, mostly an edge of absorption, by 0.7 eV on average, and was usually too wide."}, "notes": ["The least direct gap is taken within one spin.", "Excitations within a partly filled d shell can absorb light far below this gap.", "Coordinates of k are in the reciprocal axes of the conventional cell.", "The remaining notes are on the crystal's structure and ground state.", "r²SCAN+U can choose the wrong magnetic order, or give one to a crystal that really has none."], "caution": "The crystal's structure or ground state is in some doubt; see the notes after the results.", "values": {"band_gap_eV": 5.77, "gap_type": "indirect", "valence_top_at": "zone-boundary point k = (0.5, 0.5, 0)", "conduction_bottom_at": "Γ", "least_direct_gap_eV": 5.89, "least_direct_gap_at": "zone-boundary point k = (0.5, 0.5, 0)", "sizes_of_the_largest_moments_within_atomic_spheres_μB": {"Cr": 2.41}}, "structure": {"cell": {"a": 7.005, "c": 6.872}, "sites": [["La", "3a", 0, 0, 0], ["Cr", "3b", 0, 0, 0.5], ["F", "18h", 0.1211, 0.8789, 0.6745]], "relaxed_in": "r²SCAN+U (U = 1 eV on Cr)", "starting_structure": "a calculated one from the Alexandria database"}, "ground_state": {"method": "r²SCAN+U", "program": "dft", "energy_above_hull_meV_per_atom": 53, "band_gap_eV": 3.98, "magnetic_order": "ferromagnetic", "kind_of_order_is_decided_in_this_method": false}, "notes_on_the_results": {"notes": ["Both edges belong to the majority spin.", "The remaining notes are on the crystal's structure and ground state.", "The crystal's relaxation moved far from the starting structure.", "The crystal's relaxation began in space group C2/m with 8 atoms in the primitive cell, and ended within 0.03 Å of the higher symmetry of space group R-3m.", "The magnetic order is undecided, since the lowest states are too close to rank with confidence."]}, "run_times": {"this_property": ["HSE06 single point with band energies (8 atoms, 54 k-points, bands at 7 k-points, spin-polarised): 17 s on 16 vCPUs (AMD EPYC)."]}}